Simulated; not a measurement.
{"formula": "TiAl", "space_group": "P4/mmm", "property": "optical response and colour of a metal", "method": {"name": "r²SCAN", "program": "dft", "known_error": "In our tests on 21 metals, its reflectance near 633 nm missed the measured one by 4 percentage points in the median, but by 19 to 28 in copper, TiN and AuAl₂, and in an earlier test by 38 in VN."}, "notes": ["The spectrum is that of independent particles, without local fields or spin–orbit coupling. The free electrons' damping isn't calculated, but taken as 0.1 eV. The transitions between bands are smeared by 0.1 eV, and their lifetimes, which would smooth peaks and dips, are left out.", "A reflectance is a flat surface's at normal incidence, and the colour is that of its mirror reflection in daylight. They and ε are means over polarisations. The film is free-standing and has that mean ε, and the sunlight is AM1.5G. The sphere is far smaller than the wavelength, and a value for a range is a mean over photon energy.", "These are the figures of the magnetic order that is given, and can change much with that order. The plasma energy and colour can be far off if the moments are false.", "The lowest plasmon is taken as the first energy at which ε₁ rises through zero with an ε₂ under 2, or under 5 if that zero is sharp. The strongest peak of energy loss can lie far higher. Over 8 eV ε₁ often grazes zero, so the plasmon can be many eV wide, and another zero could have counted. Its energy hasn't been tested against measurement."], "caution": "The crystal's structure or ground state is in some doubt; see the notes after the results.", "structure": {"cell": {"a": 2.81, "c": 4.075}, "sites": [["Ti", "1a", 0, 0, 0], ["Al", "1d", 0.5, 0.5, 0.5]], "relaxed_in": "r²SCAN", "starting_structure": "a calculated one from the Materials Project"}, "values": {"unscreened_plasma_energy_of_free_electrons_eV": 4.23, "least_unscreened_plasma_energy_over_polarisations_eV": 3.69, "polarisation_of_plasmon_and_onset": "across c", "lowest_plasmon_eV": 17.1, "interband_onset_eV": null, "reflectance_percent": {"450 nm": 50, "550 nm": 50, "633 nm": 51, "650 nm": 52}, "permittivity_at_633_nm": {"ε1": 0.78, "ε2": 18}, "interband_ε2": {"0.5 eV": 75, "0.75 eV": 32, "1 eV": 21, "1.25 eV": 19, "1.5 eV": 19, "2 eV": 17, "3 eV": 13, "5 eV": 11}, "colour_CIELAB": {"L*": 76, "a*": 1, "b*": 0, "C*": 1}, "sunlight_absorbed_by_an_opaque_piece_percent": 43, "daylight_through_a_10_nm_film_percent": 26, "width_of_hyperbolic_range_eV": 0.0, "absorption_of_a_small_sphere_in_water_um2_per_um3": {"400 to 700 nm": 16, "700 to 1350 nm": 6.8}, "mean_interband_ε2_from_800_to_2500_nm": 28}, "ground_state": {"method": "r²SCAN", "program": "dft", "energy_above_hull_meV_per_atom": 0, "magnetic_order": "antiferromagnetic", "kind_of_order_is_decided_in_this_method": false}, "notes_on_the_results": {"notes": ["The free electrons' plasma energy is 4.23 eV (4.5 across c and 3.7 along c). The plasmon is given for light polarised across c, where the crystal conducts best. That polarisation's ε₁ first rises through zero at 1.45 eV, but with an ε₂ of 19 that is too damped to count as a plasmon. The lowest zero that is sharp, or has little loss, is the plasmon at 17.10 eV.", "Up to 8 eV, the mean ε₂ of the transitions between bands has a local peak of 13 at 6.2 eV. For light polarised across c, the ε₂ of the transitions between bands is already over 1 at 0.3 eV, the lowest energy that is looked at, so no onset is given. A clear window, in which it stays under 1 just above the plasmon, is looked for only where the plasmon lies under 5 eV.", "At 633 nm, by axis, ε is 1.6 + 18i across c and −0.77 + 17i along c.", "Between 0.5 and 5 eV, a small sphere of it in water absorbs with its most prominent peak at 4.24 eV, where its cross-section for each volume is 49 μm² per μm³ and ε is 0.89 + 5.5i for the polarisation that absorbs most. The sphere's plasmon needs ε₁ near −3.5 and a small ε₂.", "From 1.60 eV to 2.69 eV, ε₁ is negative for one polarisation and positive for another, and that is the widest of several such stretches. But to count as hyperbolic it has to be larger in size than ε₂ in both, and no such range is 0.05 eV wide. Within that stretch it comes nearest at 1.80 eV, where ε is 1.7 + 19i across c and −1.5 + 19i along c.", "The remaining notes are on the crystal's structure and ground state.", "The magnetic order is undecided, since the lowest states are too close to rank with confidence. Only some starts reach its moments, and DFT often gives such a metal moments that the real one lacks, so this one's may not be real."]}, "run_times": {"this_property": ["r²SCAN single point with independent-particle optics (4 atoms, 3,200 k-points, 31 empty bands, spin-polarised): 13 min on 4 vCPUs (AMD EPYC)."]}}